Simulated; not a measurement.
{"formula": "TlCaLaCl6", "space_group": "P-31c", "property": "effective masses", "method": {"name": "r²SCAN+rVV10 without spin–orbit coupling or phonons, as the bare bands' conductivity masses, averaged over each edge's carriers at 300 K", "program": "The DFT code and BoltzTraP2 26.3.1"}, "notes": ["A carrier's mass is the harmonic mean over directions.", "The distance to the next band is the least at one k-point, among the states within 0.1 eV of the edge.", "A density-of-states mass gives the effective density of states at 300 K, and can lie under the conductivity mass where a band isn't parabolic.", "Spin–orbit coupling on its heavy atoms can change the masses markedly.", "Values are capped at 50 mₑ. A heavier mass is only rough, and the interpolation's noise can make it far too light.", "The remaining notes are on the crystal's structure and ground state.", "Without spin–orbit coupling, the gap in r²SCAN+rVV10 of a halide of Tl or Pb is typically about 10% too narrow.", "With spin–orbit coupling a gap in r²SCAN+rVV10 is usually too narrow, so it needn't be nearer the real one than the gap without."], "caution": "Some of these results are doubtful; see the notes after them.", "structure": {"cell": {"a": 7.274, "c": 12.802}, "sites": [["Tl", "2b", 0, 0, 0], ["Ca", "2c", "1/3", "2/3", 0.25], ["La", "2d", "2/3", "1/3", 0.25], ["Cl", "12i", 0.0069, 0.3742, 0.1307]], "relaxed_in": "r²SCAN+rVV10", "starting_structure": "a calculated one from the Alexandria database"}, "values": {"electron_mass_mₑ": "over 50", "electron_masses_by_direction_mₑ": {"in the ab plane": "over 50", "along c": "over 50"}, "electron_density_of_states_mass_mₑ": 40, "effective_density_of_conduction_states_at_300_K_per_cm3": 6.4e+21, "conduction_bottom_at": "Γ", "distance_to_the_next_conduction_band_eV": 0.0, "hole_mass_mₑ": 1.0, "hole_masses_by_direction_mₑ": {"in the ab plane": 1.0, "along c": 0.99}, "hole_density_of_states_mass_mₑ": 0.96, "effective_density_of_valence_states_at_300_K_per_cm3": 2.3e+19, "valence_top_at": "Γ", "distance_to_the_next_valence_band_eV": 0.32}, "ground_state": {"method": "r²SCAN+rVV10", "program": "dft", "energy_above_hull_meV_per_atom": 84, "magnetic_order": "none"}, "notes_on_the_results": {"notes": ["Electrons, whose edge lies at Γ: 550 mₑ in the ab plane and 490 along c, with a harmonic mean of 530. Their density-of-states mass, with all bands and valleys, is 40.1 mₑ. At the edge's own wavevector, the next band lies 0.02 eV higher. Among the states within 0.1 eV of the edge, that vertical distance falls to zero.", "HSE06 puts the conduction bottom at M, so the electrons' masses may differ from these."], "on_the_method": {"known_error": "We have no test on bands as narrow as its electrons', whose masses depend strongly on the functional, and whose real carriers often hop as small polarons."}}, "run_times": {"this_property": ["r²SCAN+rVV10 single point with band energies, 6 runs (18 atoms, 32 k-points): from 11 s (bands at 24 k-points) to 56 s (bands at 320 k-points) on 16 vCPUs (Intel Xeon), summing to 2.7 min.", "BoltzTraP2, band interpolation and Boltzmann transport (18 atoms, 16 bands, 106 irreducible k-points): 17 s on 4 vCPUs (Intel Xeon).", "Together these used 44 vCPU-minutes."]}}